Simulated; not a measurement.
{"formula": "Ca3Mn4Si4", "space_group": "I-43m", "property": "magnetocrystalline anisotropy and orbital moments", "method": {"name": "r²SCAN with spin–orbit coupling, in the projected form, by second variation, without the spins' canting", "program": "dft", "known_error": "On insulators with first-row d³ or high-spin d⁵ ions in our tests, it missed the measured anisotropy by up to 0.35 meV per magnetic atom. On eight of those in the DFT code, second variation missed by up to 0.13 meV, which was half of that crystal's measured value, and gave the wrong sign for one with a tiny anisotropy. r²SCAN has no unique form for spins that can tilt. On 60 random magnets with small cells, in the DFT code but with older PAW data and coarser k-meshes, the spin–orbit part in its multicollinear form, which we trust less, differed from the projected form's by a median of 21%, and had the other sign for 6."}, "notes": ["These values belong to the calculated collinear order, which may well not be the real one, and another order would have others.", "The anisotropy is for 0 K, and includes the dipolar energy. We haven't tested the orbital moments against measurements.", "The remaining notes are on the crystal's structure and ground state.", "r²SCAN can choose the wrong magnetic order, or give one to a crystal that really has none."], "caution": "The crystal's structure or ground state is in some doubt; see the notes after the results.", "values": {"anisotropy_constant_MJ_per_m3": -0.32, "anisotropy_energy_meV_per_magnetic_atom": -0.11, "easy_plane_at_right_angles_to": "b", "direction_is_clear_of_the_known_error": false, "orbital_moments_μB": {"spins along b": {"Mn": 0.007, "Si": -0.003}, "spins along a": {"Mn": 0.013, "Si": 0.0}}}, "structure": {"cell": {"a": 7.584}, "sites": [["Ca", "6b", 0, 0.5, 0.5], ["Mn", "8c", 0.129, 0.129, 0.129], ["Si", "8c", 0.3117, 0.3117, 0.3117]], "relaxed_in": "r²SCAN", "starting_structure": "a calculated one from the Alexandria database"}, "ground_state": {"method": "r²SCAN", "program": "dft", "energy_above_hull_meV_per_atom": 123, "magnetic_order": "antiferromagnetic"}, "notes_on_the_results": {"notes": ["In the calculated order, spins are opposed in 2/3 of the Mn–Mn pairs at 2.77 Å. The real crystal's pattern can be another.", "Spin–orbit coupling is added to the collinear state by second variation. In r²SCAN the spin moments within atomic spheres are Mn ±3.32, Si ±0.08 μB. Without spin–orbit coupling, and on a rough k-mesh, the gap is about 0.2 eV.", "The spins come out lying in the plane at right angles to b. Along b they cost 0.108 meV per magnetic atom more, so K = −0.316 MJ/m³, to within about 0.002 from the k-points and their smearing. In our tests on insulators semilocal functionals have missed by as much as this K, so which direction is easiest is in some doubt. The order has less symmetry than the crystal, and these directions are for one of its domains.", "In meV per magnetic atom, the energy along a less that along b is made of −0.041 from spin–orbit coupling in second variation and −0.066 from the dipolar fields between the atoms (without a sample's shape). Half the change in each element's spin–orbit energy is Ca +0.001, Mn −0.035, Si −0.006. That splits what two elements cause together equally between them, and would add up to the first part if second order were exact.", "Orbital moments are means over a site's atoms, projected on orthogonalised (Löwdin) atomic orbitals, in second variation, and positive where parallel to the atom's spin.", "The dipolar part is summed over the spin density of the run without spin–orbit coupling. It leaves out each atom's field on itself, taking an atom to be all the points that lie nearest to it. With touching spheres as the atoms, it would be −0.068 meV per magnetic atom, in place of −0.066.", "In its projected form, r²SCAN sees the spin density only along the direction that is being tested, so a tilt of the spins away from that direction has no exchange field. Symmetry lets the spins cant when they lie along some of these directions. The projected form leaves out the energy of that canting, which can exceed the whole anisotropy, and reverse its sign. Second variation in the multicollinear form, which includes canting but can also give an ion a false anisotropy, above all one of spin ½, comes out unstable, so the collinear order may be no minimum.", "The finest k-mesh has 256 points, with a smearing of 0.05 eV. The directions are compared by their free energies at that smearing. The PAW data and the cutoff, of 528 eV, are the defaults of the DFT code.", "The remaining notes are on the crystal's structure and ground state.", "In its magnetic order, a distortion strains the crystal by up to 0.7% and shifts atoms by up to 0.03 Å, which is averaged out in the structure that is given.", "Calculated moments can open a gap as narrow as this crystal's in one that is really a metal, as r²SCAN's do in TaSe₂, though a real gap may also be wider."]}, "run_times": {"this_property": ["r²SCAN single point (22 atoms, 32 k-points, spin-polarised): 10 s on 8 vCPUs (Intel Xeon).", "NumPy and SciPy, dipolar sum over the spin density: 8 s on 8 vCPUs (Intel Xeon).", "r²SCAN single point with force-theorem magnetic anisotropy, continued from the converged state, 3 runs (22 atoms, 32 k-points, spin-polarised): from 46 s to 3.3 min (256-point k-mesh for the non-self-consistent bands) on 8 vCPUs (Intel Xeon), summing to 6.7 min.", "Together these used 56 vCPU-minutes."]}}